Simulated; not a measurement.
{"fragment": "ScBr3", "formula": "ScBr3", "covered_by": "C2H5*, 6 in the cell, or 5.2 a nm²", "face": "Al₃Sc(111)", "about": "Part of a network of reactions for the thermal atomic layer deposition of Al3Sc on itself. The slab was cut from the crystal at rev-vdW-DF2's lattice (a = 4.094 Å), and is 7.3 Å thick, with its lowest 50% of atoms held and Al and Sc outermost. In rev-vdW-DF2 it had the lowest surface energy of 9 endings of 5 low-index faces that aren't polar, each in its smallest cell, at chemical potentials midway between those of the film's equilibria with its two neighbouring solids. In rev-vdW-DF2's tests of this slab with Cl, CO and an adatom, a finer k-mesh than the energies' moved an energy of adsorption by up to 0.03 eV (2.3%), a wider cell (where the site was the same) by 0.04 eV (2.8%), and more held layers by 0.11 eV (7.6%), where the percentages are of those energies' mean size.", "method": "Plane-wave PAW DFT in our DFT code. rev-vdW-DF2 made the structures and vibrations, from starts that learned potentials proposed, and r²SCAN+rVV10, optB88-vdW and RPBE are single points on those structures. optB88-vdW is close kin to rev-vdW-DF2, so their agreement shows little. RPBE has no dispersion, so it binds large fragments too weakly, to the slab and to each other. A star marks what is adsorbed. Energies are electronic, with no zero-point energy unless they say so. PET-MAD ran with D3 dispersion. The slab is Al48Sc16, with its lowest 32 atoms held, in a cell of 1.16 nm² by 27.5 Å, with a dipole correction. Its k-mesh is 2×2 shifted for structures and 3×3 shifted for energies, which are extrapolated from a Gaussian smearing of 0.2 eV. Each energy had a search for lower electronic states. rev-vdW-DF2's also tested for a magnet, and the other methods have spin only where it found one. In a bond or a structure the slab's atoms are marked (s) and the layer's (l), and z is from the slab's highest atom under the layer alone. Atoms count as bonded within 1.22 times the sum of their covalent radii plus 0.1 Å, and hollows of different stacking aren't told apart. Wavenumbers are with the slab held still, so by the reduced mass the stretch of a bond to one of its atoms is too low, by up to about half where that atom is much the lighter. The layer is held still too, so the stretch of a heavy atom's bond to one of its light atoms can be several times too low. The layer's copies are spectators, and whatever the equation names is added to them. Every structure has that same count, which stay whole on the slab but are arranged anew, and its energy is taken against the layer alone, as its own search arranged it, which needn't be the lowest way. What is added can squeeze the spectators into the rest of a small cell, which can cost more than on a wide face at this coverage. Only a metal atom that is added, bare or in a complex, may bond to spectators, and not if one of its ligands is their like. Any other bond to one counts as another species, and so as another step. Whether such a layer would form, or last at a process's temperature, isn't tested here.", "the_layer_alone_in_rev-vdW-DF2": {"copies_by_their_bonds": {"C to 1 Al and 1 Sc; H to 1 Sc": 3, "C to 1 Al and 1 Sc; C to 1 Sc; H to 1 Sc": 2, "C to 1 Al and 1 Sc": 1}}, "known_errors": ["Against 9 binding energies of H, O and small molecules on Ru, Rh and Ir, derived from measurements, the mean absolute error was 0.33 eV (29% of the mean size) in rev-vdW-DF2, 0.49 (43%) in r²SCAN+rVV10, 0.33 (29%) in optB88-vdW and 0.29 (25%) in RPBE. In rev-vdW-DF2, all of them were too strong. RPBE's error is mostly that of NH₃ and two alkanes, which it binds too weakly or not at all. In rev-vdW-DF2, 7 differences between them of over 0.2 eV (0.61 on average) were 25% off, and 100% had the right sign. So rev-vdW-DF2 missed our pass mark (0.2 eV and 25%, with differences under 50% off and 85% right in sign). Trends between faces are barely tested. No measured case had a halogen, a precursor or a large ligand, or was on Mo or a compound.", "In all 26 whole reactions that were checked against tabulated enthalpies (of metal halides, carbonyls and RuO₄), all four methods put the way from the gaseous precursor to the film too far uphill, by a mean 1.6 to 1.9 eV a molecule (47% to 57% of the mean size). Their spread doesn't show this error, and how it's shared among the steps is unknown.", "That check is of clean faces. Among spectators only two values were checked, water's binding among O on Ru and CO's barrier to burning among O on Rh (with 0.44 of a layer, against the measured 0.5), and the mean absolute error was 0.18 eV (20% of the mean size) in rev-vdW-DF2, 0.33 (37%) in r²SCAN+rVV10, 0.18 (21%) in optB88-vdW and 0.27 (30%) in RPBE. These are too few for a pass.", "A lower arrangement may exist. A fragment that is no step's reactant has seldom had such a start.", "Of 161 random states and tops on covered faces, a search twice as long from another seed found one lower by over 0.1 eV for 29 (18%), by 1.12 eV at most, and only a higher one for 25. It found one for 1 of the 2 that had none.", "In 14 random cases with no spin in the narrower cells, VASP's r²SCAN+rVV10 gave the saddles' heights over their two ends within 0.008 eV of this program's on average (1.0% of their mean size), and 0.04 eV at worst."], "search": "The learned potential PET-MAD relaxed 56 starts, and then 32 changes to the lowest. The starts brought the free molecule down onto the layer or into a hole in it, or took its poses from the clean face, so a lower form may lie behind a barrier. Another learned potential relaxed the lowest again. DFT relaxed 5 of the proposed structures.", "reaction": "ScBr3(g) → ScBr3*", "its_energy_eV": {"covered": {"rev-vdW-DF2": -1.35, "r²SCAN+rVV10": -1.47, "optB88-vdW": -1.51, "RPBE": -0.31, "range": "1.20 eV, 103% of their mean size (0.16 eV without RPBE)", "signs": "agree"}, "clean": {"rev-vdW-DF2": -3.21, "r²SCAN+rVV10": -3.36, "optB88-vdW": -3.29, "RPBE": -1.97}}, "rise_from_the_clean_face_eV": {"rev-vdW-DF2": 1.86, "r²SCAN+rVV10": 1.89, "optB88-vdW": 1.78, "RPBE": 1.67, "range": "0.22 eV, 12% of their mean size (0.11 eV without RPBE)", "signs": "agree"}, "entrance": "PET-MAD pressed the molecule through the layer onto the slab and lifted it off in several ways, and DFT relaxed only the highest point of the lowest one or two, with the height of its centre held and springs that keep its bonds from stretching far, which can raise it. A point whose layer then moved by over 0.8 Å is passed over, so the easiest way in may be lower. It lay 5.5 Å from the slab, and at -0.08 eV against the free molecule in rev-vdW-DF2. So no clear barrier over the gas was seen, but the potential may hide one further in. The layer moved by up to 0.3 Å in that relaxation, so a point further in may lie higher.", "in_rev-vdW-DF2": {"bonded": "it lies clear of the slab; Sc to a spectator's C (×2); Sc to a spectator's H", "bonded_on_the_clean_face": "Sc to 3 Al; Br to 1 Sc (×3)", "bonds_to_the_slab_Å": "none, and the nearest contact is 4.56 Å", "own_bonds_Å": {"Sc1–Br2": 2.48, "Sc1–Br3": 2.46, "Sc1–Br4": 2.47}, "bader_charge_e": -0.08, "bader_charges_e": {"Sc1": 1.76, "Br2": -0.62, "Br3": -0.61, "Br4": -0.62}, "work_function_eV": {"the_layer_alone": 3.27, "with_it": 4.85}, "wavenumbers_cm-1": "16 24 35 50 56 59 76 82 138 253 324 332", "to_the_nearest_spectators_Å": ["Sc1–C(l) 2.46", "Sc1–C(l) 2.66", "Sc1–H(l) 2.18", "Br2–H(l) 2.94", "Br2–H(l) 3.04"], "structure_Å": "Sc1 0.00 0.00 4.64; Br2 -2.30 0.89 4.30; Br3 -0.12 -1.64 6.47; Br4 1.71 1.72 5.10; C(l) 0.54 -0.43 2.28; C(l) 0.82 -1.81 2.87; H(l) 0.68 -1.96 3.98; H(l) -2.50 3.47 2.91; H(l) -0.80 2.50 2.20"}, "notes": ["ScBr3* is bound differently on the clean face (Sc to 3 Al; Br to 1 Sc (×3)), so the two faces' values are of unlike states."], "run_times": ["a search for a fragment's layers with the learned potential PET-MAD (162 atoms): 6,647 s on 16 vCPUs (AMD EPYC).", "anneals by molecular dynamics, and relaxations with a learned potential, and not DFT (106 atoms): 61 s on one shared H100.", "relaxations with a learned potential, and not DFT, 2 runs (106 to 110 atoms): 2 s each on one shared H100.", "rev-vdW-DF2 relaxation of a slab in our DFT code, 9 runs (106 to 110 atoms): 109 to 1,146 s each on 16 vCPUs (AMD EPYC, Intel Xeon).", "rev-vdW-DF2 single point on a slab in our DFT code, with a search for lower electronic states, 6 runs (106 to 110 atoms): 26 to 421 s each on 16 vCPUs (AMD EPYC, Intel Xeon).", "a search for a fragment's poses with the learned potential PET-MAD (68 atoms): 714 s on 16 vCPUs (AMD EPYC).", "a search for a fragment's poses among spectators with the learned potential PET-MAD (110 atoms): 1,306 s on 16 vCPUs (Intel Xeon).", "r²SCAN+rVV10 single point on a slab in our DFT code, with a search for lower electronic states, 3 runs (106 to 110 atoms): 95 to 113 s each on 16 vCPUs (AMD EPYC).", "optB88-vdW single point on a slab in our DFT code, with a search for lower electronic states, 3 runs (106 to 110 atoms): 40 to 90 s each on 16 vCPUs (AMD EPYC, Intel Xeon).", "RPBE single point on a slab in our DFT code, with a search for lower electronic states, 3 runs (106 to 110 atoms): 23 to 41 s each on 16 vCPUs (AMD EPYC, Intel Xeon).", "rev-vdW-DF2 force constants of an adsorbate by finite differences in our DFT code (110 atoms): 180 s on 16 vCPUs (AMD EPYC).", "rev-vdW-DF2 relaxation with a molecule's height held in our DFT code, with the learned potential PET-MAD choosing the steps, 2 runs (110 atoms): 261 to 571 s each on 16 vCPUs (Intel Xeon).", "rev-vdW-DF2 single point on a slab in our DFT code, with a search for lower electronic states (110 atoms): 114 s on 32 vCPUs (AMD EPYC).", "r²SCAN+rVV10 single point on a slab in our DFT code, with a search for lower electronic states (110 atoms): 141 s on 32 vCPUs (AMD EPYC).", "optB88-vdW single point on a slab in our DFT code, with a search for lower electronic states (110 atoms): 96 s on 32 vCPUs (AMD EPYC).", "RPBE single point on a slab in our DFT code, with a search for lower electronic states (110 atoms): 97 s on 32 vCPUs (AMD EPYC)."]}